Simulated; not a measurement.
{"formula": "Li2YbVF8", "space_group": "I-4", "property": "refractive index and optical absorption", "method": {"name": "r²SCAN+U by independent particles, moved to HSE06's gap, without excitons, local fields, phonons or spin–orbit coupling", "program": "dft", "known_error": "In our test on PbTe, whose gap spin–orbit coupling nearly closes, this method falsely made it a solar cell of 28% efficiency."}, "notes": ["Spin–orbit coupling, which is left out, splits a partly filled f shell, and may change the gap and this spectrum markedly.", "HSE06 can hold up moments and open a false gap in a compound that is really a metal, as many with one d electron or a mixed valence are.", "The onsets share the error of HSE06's gap. In our tests on 44 magnetic insulators of 3d metals, HSE06 missed the measured gap, mostly an edge of absorption, by 0.7 eV on average, and was usually too wide.", "Coordinates of k are in the reciprocal axes of the conventional cell.", "The remaining notes are on the crystal's structure and ground state.", "r²SCAN binds trivalent Yb too weakly, by about 0.6 eV for each Yb atom beyond its usual error, and divalent YbCl₂ by 0.4, in our tests against measurement. It also puts Yb's filled 4f levels too high, which narrows the gap of a compound of divalent Yb or closes it.", "Beside the open 4f shell of trivalent Ce, Eu or Yb, the gap in r²SCAN+U usually opens at the 4f levels, and was 4 to 8 times too narrow in our tests on five oxides.", "With spin–orbit coupling a gap in r²SCAN+U is usually too narrow, so it needn't be nearer the real one than the gap without.", "r²SCAN+U can choose the wrong magnetic order, or give one to a crystal that really has none."], "caution": "Some of these results are doubtful; see the notes after them.", "structure": {"cell": {"a": 4.992, "c": 10.191}, "sites": [["Li", "2a", 0, 0, 0], ["Li", "2c", 0, 0.5, 0.25], ["Yb", "2b", 0, 0, 0.5], ["V", "2d", 0, 0.5, 0.75], ["F", "8g", 0.1732, 0.2744, 0.9069], ["F", "8g", 0.198, 0.7812, 0.3329]], "relaxed_in": "r²SCAN+U (U = 1 eV on V)", "starting_structure": "a calculated one from the Alexandria database"}, "values": {"refractive_index_at_long_wavelengths": 1.52, "electronic_permittivity": 2.31, "refractive_index_at_589_nm": 1.53, "refractive_index_at_589_nm_by_polarisation": {"across c": 1.52, "along c": 1.55}, "birefringence_at_long_wavelengths": 0.027, "birefringence_at_589_nm": 0.032, "abbe_number": 52, "onset_of_direct_absorption_at_1_per_μm_eV": 4.21, "onset_above_band_gap_eV": 0.02, "onset_of_direct_absorption_at_10_per_μm_eV": 4.21, "direct_absorption_at_589_nm_per_μm": 0, "efficiency_of_an_ideal_solar_cell_0.5_μm_thick_by_direct_absorption_percent": 0.0}, "ground_state": {"method": "r²SCAN+U", "program": "dft", "energy_above_hull_meV_per_atom": 49, "magnetic_order": "ferrimagnetic"}, "notes_on_the_results": {"notes": ["Spin–orbit coupling takes much of r²SCAN+U's gap, so this spectrum, which lacks it, may be far from the real one.", "Every transition is moved up by 3.69 eV, which makes the least direct gap 4.21 eV, as in HSE06. The band gap in HSE06 is 4.19 eV, and without phonons nothing is absorbed between the two.", "The transition across r²SCAN+U's least direct gap, at the zone-boundary point k = (0, 0, 1), is weak: its Kane energy 2|p|²/m is 0.01 eV, as a mean over polarisations (0.00 across c and 0.04 along c). No transition at that point up to 3.0 eV higher has a mean Kane energy of 1 eV. But absorption is strong just above that gap, so the transition across the least direct gap doesn't describe the edge.", "Up to 11 eV, the mean ε₂, smoothed by 0.1 eV, has peaks of 0.23 at 7.1 eV and 0.18 at 8.5 eV.", "The shift exceeds the gap that it corrects, so the strength of the absorption near the edge is uncertain. Where that absorption is strong, the index is uncertain too, even at long wavelengths. In a magnet one shift for all transitions is crude, and those within an ion's own shell, which colour many such crystals, are missing. r²SCAN+U misplaces the f levels of Yb, so the transitions from or to them are unreliable."]}, "run_times": {"this_property": ["HSE06 single point with band energies (12 atoms, 75 k-points, bands at 5 k-points, spin-polarised): 2.8 min on 16 vCPUs (Intel Xeon).", "r²SCAN+U single point with independent-particle optics, 2 runs (12 atoms, 288 k-points, spin-polarised): 4.4 min (1 k-point for the optics, 26 empty bands) and 24 min (41 empty bands, k·p interpolation between the k-points) on 4 vCPUs (Intel Xeon).", "Together these used 2.6 vCPU-hours."]}}